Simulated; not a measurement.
{"formula": "Na2Fe(CO3)(PO4)", "space_group": "P2_1/m", "property": "relaxed structure and formation energy", "method": {"name": "r²SCAN+U (U = 2.5 eV on Fe)", "program": "dft", "known_error": "On oxides and halides with a U in our tests, it missed measured formation enthalpies by 0.03 eV per atom and volumes by 1% on average. Its competing phases and elements may have used any of our builds. Put on one zero, their energies agreed within 0.13 meV per atom in nine of ten, but about one magnetic run in fifty ended in another state."}, "notes": ["A learned potential took the relaxation's first steps, and DFT finished it. No distortion of lower symmetry was looked for, except any that an order of spins or orbitals brings, so the crystal may be unstable against one.", "The hull is built from a list of measured and predicted phases of these elements, in the same method. Most of those were relaxed by a learned potential and then loosely by DFT, which in a few left the potential's cell as it was.", "The energies of the metals with a U, and of O₂, F₂ and Cl₂, each have a shift that is fitted to measured formation enthalpies.", "A label such as O1 counts that element's sites, in the structure's order.", "The formation energy is relative to bcc Na, Fe's fitted energy, graphite, black P (measured enthalpies usually start from red P or else from white P, which lies higher) and O₂'s fitted energy.", "Our list of phases has no other structure of this formula, so none was compared.", "The relaxed crystal is itself among the listed phases, one from the Materials Project.", "Its gap is called direct or indirect in the zone of the magnetic cell, which is twice as large as the crystal's primitive cell and folds its bands.", "In our tests on oxides, the gap in r²SCAN with a U missed measured ones by 0.5 eV on average, and was about as often too wide as too narrow.", "r²SCAN+U can choose the wrong magnetic order, or give one to a crystal that really has none."], "values": {"formation_energy_eV_per_atom": -2.121, "energy_above_hull_meV_per_atom": 3, "band_gap_eV": 2.45, "gap_is_direct": false, "least_direct_gap_eV": 2.48, "density_g_per_cm3": 2.84, "volume_Å3_per_atom": 12.52, "magnetic_order": "antiferromagnetic", "kind_of_order_is_decided_in_this_method": true, "net_moment_μB_per_formula_unit": 0.0, "dimensions_of_bonding": 3, "is_polar": false, "nearest_neighbours_Å": {"C–O": 1.24, "P–O": 1.53, "Fe–O": 1.99, "Na–O": 2.24}, "neighbours": {"Na": "6 O at 2.24 to 2.73 Å [1 more O at 3.12 Å]", "Fe": "6 O at 1.99 to 2.12 Å [FeO₆ octahedron, angles 63 to 109°]", "C": "3 O (1 at 1.24, 1 at 1.30 and 1 at 1.31 Å)", "P": "4 O (2 at 1.53, 1 at 1.54 and 1 at 1.56 Å)", "O1 and O4": "1 C at 1.30 to 1.31 Å, 1 Fe at 2.04 to 2.12 Å and 2 Na at 2.31 to 2.35 Å", "O2": "1 C at 1.24 Å and 2 Na at 2.24 Å", "O3": "1 P at 1.56 Å, 1 Fe at 1.99 Å (P–O–Fe 128°) and 2 Na at 2.73 Å", "O5": "1 P at 1.54 Å, 1 Fe at 2.00 Å (P–O–Fe 131°) and 2 Na at 2.41 Å", "O6": "1 P at 1.53 Å, 1 Fe at 2.02 Å (P–O–Fe 139°) and 1 Na at 2.48 Å"}, "shortest_distances_of_other_pairs_Å": {"Na–Fe": 3.07, "Na–Na": 3.19}, "lowest_mixture_of_other_formulas": [{"formula": "Na3Fe(PO4)2", "space_group": "C2/c", "share_of_atoms": 0.583, "formation_energy_eV_per_atom": -2.396, "structure_is_from": "the Materials Project"}, {"formula": "NaFe(CO3)2", "space_group": "R-3", "share_of_atoms": 0.417, "formation_energy_eV_per_atom": -1.742, "structure_is_from": "Alexandria"}], "energy_above_that_mixture_meV_per_atom": 3}, "structure": {"cell": {"a": 5.176, "b": 6.514, "c": 8.914, "beta": 91.1}, "sites": [["Na", "4f", 0.2362, 0.0049, 0.2741], ["Fe", "2e", 0.213, 0.25, 0.8585], ["C", "2e", 0.2745, 0.25, 0.5813], ["P", "2e", 0.7162, 0.25, 0.0732], ["O", "2e", 0.0466, 0.25, 0.6392], ["O", "2e", 0.3163, 0.25, 0.4445], ["O", "2e", 0.4168, 0.25, 0.0502], ["O", "2e", 0.4612, 0.25, 0.6833], ["O", "2e", 0.8412, 0.25, 0.9173], ["O", "4f", 0.2001, 0.5587, 0.8388]], "relaxed_in": "r²SCAN+U (U = 2.5 eV on Fe)", "before_relaxation": {"source": "a calculated one from the Materials Project", "space_group": "P2_1/m", "cell": {"a": 5.264, "b": 6.577, "c": 9.053, "beta": 91.32}, "sites": [["Na", "4f", 0.2374, 0.004, 0.2737], ["Fe", "2e", 0.2143, 0.25, 0.8572], ["C", "2e", 0.2732, 0.25, 0.5814], ["P", "2e", 0.7172, 0.25, 0.0726], ["O", "2e", 0.0484, 0.25, 0.641], ["O", "2e", 0.3101, 0.25, 0.4451], ["O", "2e", 0.4212, 0.25, 0.0455], ["O", "2e", 0.4611, 0.25, 0.6815], ["O", "2e", 0.8475, 0.25, 0.9196], ["O", "4f", 0.2036, 0.5591, 0.8385]]}}, "notes_on_the_results": {"notes": ["Through its 6 O, Na shares faces with 1 Na and 1 Fe, an edge with 1 Na, and corners with 2 Fe, 3 C and 3 P. Through its 6 O, Fe shares faces with 2 Na, an edge with 1 C, and corners with 4 Na and 4 P. Through its 3 O, C shares an edge with 1 Fe, and corners with 6 Na. Through its 4 O, P shares corners with 6 Na and 4 Fe.", "Occupations of the d shells' natural orbitals, out of 1 for each spin, with U = 2.5 eV on Fe: Fe, majority 1.00 × 3, 0.99 × 2 and minority 0.29, 0.23, 0.09, 0.08, 0.06."]}, "run_times": {"relaxation_and_ground_state": ["The learned potential PET-OMat, first guess at the structure, which DFT may not use (24 atoms): 12 s on 4 vCPUs (Intel Xeon).", "r²SCAN+U single point, 14 runs (spin-polarised): from 5 s (24 atoms, 36 k-points, light settings) to 34 s (48 atoms, 60 k-points) on 16 vCPUs, summing to 3.0 min.", "r²SCAN+U single point, 3 runs (24 atoms): from 8 s (36 k-points, light settings) to 16 s (32 k-points, spin-polarised, light settings) on 4 vCPUs (AMD EPYC), summing to 40 s.", "r²SCAN+U relaxation (24 atoms, 36 k-points, spin-polarised, 7 steps): 18 s on 16 vCPUs (AMD EPYC).", "r²SCAN+U single point with band energies, 2 runs (48 atoms, 60 k-points, spin-polarised): 87 s (bands at 81 k-points) and 3.9 min (bands at 75 k-points) on 16 vCPUs.", "Together these used 2.4 vCPU-hours."]}}